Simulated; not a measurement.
{"formula": "Fe2Pd3Pt", "space_group": "Cmmm", "property": "relaxed structure and formation energy", "method": {"name": "r²SCAN", "program": "dft", "known_error": "On magnetic metals in our tests, it missed measured formation enthalpies by 0.08 eV per atom and volumes by 2% on average. Its competing phases and elements may have used any of our builds. Put on one zero, their energies agreed within 0.13 meV per atom in nine of ten, but about one magnetic run in fifty ended in another state."}, "notes": ["A learned potential took the relaxation's first steps, and DFT finished it. No distortion of lower symmetry was looked for, except any that an order of spins or orbitals brings, so the crystal may be unstable against one.", "The values with spin–orbit coupling rest on a further run, with no atom moved and the spins started along c. All the others leave it out.", "The hull is built from a list of measured and predicted phases of these elements, in the same method. Most of those were relaxed by a learned potential and then loosely by DFT, which in a few left the potential's cell as it was.", "In our tests the cohesive energies of 22 transition metals missed by 0.4 eV per atom on average, and a compound carries its elements' errors in proportion.", "The states at the Fermi level are averaged over about 0.1 eV.", "A label such as Pd1 counts that element's sites, in the structure's order.", "The formation energy is relative to ferromagnetic bcc Fe, fcc Pd (ferromagnetic in r²SCAN, unlike the real metal; the moments lower that metal by about 10 meV per Pd atom) and fcc Pt.", "Our list of phases has no other structure of this formula, so none was compared.", "r²SCAN puts the magnetic metals Cr, Fe and Co too low in energy beside many of their compounds, so one that has been made can seem unstable, most of all where that element is among its competing phases. In our tests, the formation energies of CoSb, Co₂P, Zr₂Co, HfCo₂, FeGe, FeSi and Cr₃Si lay about 0.1 to 0.2 eV per atom above measured ones, but those of Pt's alloys with Cr or Fe (CrPt₃, FePt, FePt₃ and Fe₃Pt) lay about as far below.", "r²SCAN can give a metal moments that are too large, or that the real one lacks, and can choose the wrong order."], "values": {"formation_energy_eV_per_atom": -0.182, "energy_above_hull_meV_per_atom": 37, "cohesive_energy_eV_per_atom": 4.73, "band_gap_eV": 0.0, "states_at_fermi_level_per_eV_per_atom": 0.63, "unenhanced_sommerfeld_coefficient_mJ_per_K2_per_mol_of_atoms": 1.49, "density_g_per_cm3": 12.17, "volume_Å3_per_atom": 14.24, "magnetic_order": "ferromagnetic", "kind_of_order_is_decided_in_this_method": true, "net_moment_μB_per_formula_unit": 7.91, "formation_energy_with_spin_orbit_eV_per_atom": -0.176, "band_gap_with_spin_orbit_eV": 0.0, "states_at_fermi_level_with_spin_orbit_per_eV_per_atom": 0.62, "dimensions_of_bonding": 3, "is_polar": false, "nearest_neighbours_Å": {"Pd–Pd": 2.67, "Fe–Pd": 2.7, "Fe–Pt": 2.71}, "neighbours": {"Fe": "8 Pd (2 at 2.70, 2 at 2.71 and 4 at 2.73 Å), 2 Pt at 2.71 Å and 2 Fe at 2.73 Å [cuboctahedron]", "Pd1": "4 Fe at 2.71 Å, 4 Pt at 2.73 Å and 4 Pd at 2.74 Å [cuboctahedron]", "Pd2": "4 Pd (2 at 2.67 and 2 at 2.74 Å), 6 Fe (2 at 2.70 and 4 at 2.73 Å) and 2 Pt at 2.74 Å [cuboctahedron]", "Pt": "4 Fe at 2.71 Å and 8 Pd (4 at 2.73 and 4 at 2.74 Å) [cuboctahedron]"}, "shortest_distances_of_other_pairs_Å": {"Pt–Pt": 3.85}, "lowest_mixture_of_other_formulas": [{"formula": "Fe2Pd7", "space_group": "Fmmm", "share_of_atoms": 0.5, "formation_energy_eV_per_atom": -0.157, "structure_is_by_analogy": true}, {"formula": "FePt", "space_group": "P4/mmm", "share_of_atoms": 0.333, "formation_energy_eV_per_atom": -0.341, "structure_is_from": "the Materials Project"}, {"formula": "FePd2", "space_group": "I4/mmm", "share_of_atoms": 0.167, "formation_energy_eV_per_atom": -0.161, "structure_is_from": "Alexandria"}], "energy_above_that_mixture_meV_per_atom": 37}, "structure": {"cell": {"a": 3.859, "b": 11.498, "c": 3.851}, "sites": [["Fe", "4i", 0, 0.3339, 0], ["Pd", "2c", 0.5, 0, 0.5], ["Pd", "4j", 0, 0.1697, 0.5], ["Pt", "2a", 0, 0, 0]], "relaxed_in": "r²SCAN", "before_relaxation": {"source": "a calculated one from the Alexandria database", "space_group": "Cmmm", "cell": {"a": 3.882, "b": 11.574, "c": 3.879}, "sites": [["Fe", "4i", 0, 0.3333, 0], ["Pd", "2c", 0.5, 0, 0.5], ["Pd", "4j", 0, 0.17, 0.5], ["Pt", "2a", 0, 0, 0]]}}, "run_times": {"relaxation_and_ground_state": ["The learned potential PET-OMat, first guess at the structure, which DFT may not use (6 atoms): 9 s on 4 vCPUs (AMD EPYC).", "r²SCAN single point, 15 runs: from 13 s (6 atoms, 120 k-points, spin-polarised) to 59 s (12 atoms, 189 k-points, spin-polarised, light settings) on 4 vCPUs (Intel Xeon), summing to 7.9 min.", "r²SCAN single point, 5 runs (12 atoms, spin-polarised): from 6 s (200 k-points, light settings) to 35 s (486 k-points) on 16 vCPUs, summing to 97 s.", "r²SCAN relaxation, 5 runs (spin-polarised): from 22 s (6 atoms, 480 k-points, 5 steps) to 50 s (12 atoms, 486 k-points, 4 steps) on 16 vCPUs, summing to 2.5 min.", "r²SCAN single point with band energies (6 atoms, 972 k-points, bands at 375 k-points, spin-polarised): 40 s on 16 vCPUs (Intel Xeon).", "r²SCAN single point with density of states (6 atoms, 256 k-points, 2,048-point k-mesh for the density of states, spin-polarised): 20 s on 16 vCPUs (Intel Xeon).", "r²SCAN+SOC single point with density of states (6 atoms, 256 k-points, 2,048-point k-mesh for the density of states): 31 s on 16 vCPUs (Intel Xeon).", "Together these used 2.1 vCPU-hours."]}}